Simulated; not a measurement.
{"formula": "BaFe2Nb2(PO4)6", "space_group": "P2_1/c", "property": "Bader charges", "method": {"name": "r²SCAN+U (U = 2.5 eV on Fe), with Bader's analysis of the density", "program": "our DFT code", "known_error": "In our tests on over 100 crystals, our DFT code's and VASP's mean charges of an element differed by 0.01 e in the median, and by about 0.3 e at most, in perchlorates, where our DFT code's match a calculation with all the electrons."}, "notes": ["Sites are numbered by element in the order of the structure's list, and are given only where an element's atoms differ by 0.05 e or more.", "A Bader charge is not an oxidation state: in a salt it's usually smaller, and in an alloy it also counts how the atoms share the space.", "Our own script averages the atoms' charges, and gives any maximum of the density on a bond between two like atoms of a non-metal or metalloid to those atoms.", "The remaining notes are on the crystal's structure and ground state.", "In our tests on oxides, the gap in r²SCAN with a U missed measured ones by 0.5 eV on average, and was about as often too wide as too narrow.", "r²SCAN+U can choose the wrong magnetic order, or give one to a crystal that really has none."], "values": {"mean_charges_e": {"Ba": 1.71, "Fe": 2.1, "Nb": 3.03, "P": 3.91, "O": -1.48}, "charges_of_unlike_sites_e": {"O1": -1.53, "O2": -1.53, "O3": -1.51, "O4": -1.51, "O5": -1.53, "O6": -1.44, "O7": -1.5, "O8": -1.41, "O9": -1.45, "O10": -1.45, "O11": -1.42, "O12": -1.42}, "mean_basin_volumes_Å3": {"Ba": 25.6, "Fe": 7.4, "Nb": 8.9, "P": 2.8, "O": 16.1}}, "structure": {"cell": {"a": 12.521, "b": 8.512, "c": 9.21, "beta": 95.4}, "sites": [["Ba", "2a", 0, 0, 0], ["Fe", "4e", 0.1483, 0.0009, 0.6908], ["Nb", "4e", 0.3521, 0.5009, 0.7861], ["P", "4e", 0.1063, 0.1465, 0.3551], ["P", "4e", 0.2426, 0.7172, 0.4952], ["P", "4e", 0.3895, 0.1387, 0.634], ["O", "4e", 0.0058, 0.0647, 0.286], ["O", "4e", 0.1072, 0.18, 0.8159], ["O", "4e", 0.1169, 0.1358, 0.5204], ["O", "4e", 0.1608, 0.6935, 0.0752], ["O", "4e", 0.1833, 0.6033, 0.3908], ["O", "4e", 0.2016, 0.0651, 0.2855], ["O", "4e", 0.3031, 0.0471, 0.698], ["O", "4e", 0.317, 0.6239, 0.611], ["O", "4e", 0.3173, 0.6756, 0.9159], ["O", "4e", 0.3846, 0.128, 0.4671], ["O", "4e", 0.3857, 0.1848, 0.1733], ["O", "4e", 0.5, 0.0756, 0.6976]], "relaxed_in": "r²SCAN+U (U = 2.5 eV on Fe)", "starting_structure": "a calculated one from the Materials Project"}, "ground_state": {"method": "r²SCAN+U", "program": "our DFT code", "energy_above_hull_meV_per_atom": 0, "magnetic_order": "antiferromagnetic"}, "notes_on_the_results": {"notes": ["The basins leave out 6% of the cell, where the density is under 0.001 electrons per bohr³."]}, "run_times": {"this_property": ["Our DFT code, r²SCAN+U single point with Bader charges (70 atoms, 48 k-points, spin-polarised): 6.7 min on 16 vCPUs (AMD EPYC)."]}}